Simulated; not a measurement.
{"formula": "La3Pt2Au4", "space_group": "C2/m", "property": "Bader charges", "method": {"name": "r²SCAN, with Bader's analysis of the density", "program": "our DFT code", "known_error": "In our tests on over 100 crystals, our DFT code's and VASP's mean charges of an element differed by 0.01 e in the median, and by about 0.3 e at most, in perchlorates, where our DFT code's match a calculation with all the electrons."}, "notes": ["Sites are numbered by element in the order of the structure's list, and are given only where an element's atoms differ by 0.05 e or more.", "A Bader charge is not an oxidation state: in a salt it's usually smaller, and in an alloy it also counts how the atoms share the space.", "Our own script averages the atoms' charges, and gives any maximum of the density on a bond between two like atoms of a non-metal or metalloid to those atoms.", "Electrons between the atoms, as in an electride, count as an atom's unless the density has a maximum there.", "The values leave out spin–orbit coupling."], "values": {"mean_charges_e": {"La": 1.67, "Pt": -1.07, "Au": -0.72}, "charges_of_unlike_sites_e": {"Au1": -0.76, "Au2": -0.68}, "mean_basin_volumes_Å3": {"La": 21.0, "Pt": 25.5, "Au": 24.9}}, "structure": {"cell": {"a": 11.84, "b": 4.305, "c": 9.402, "beta": 116.95}, "sites": [["La", "2a", 0, 0, 0], ["La", "4i", 0.3177, 0, 0.3633], ["Pt", "4i", 0.3871, 0, 0.732], ["Au", "4i", 0.0154, 0, 0.3597], ["Au", "4i", 0.2658, 0, 0.9201]], "relaxed_in": "r²SCAN", "starting_structure": "a calculated one from the Alexandria database"}, "ground_state": {"method": "r²SCAN", "program": "our DFT code", "energy_above_hull_meV_per_atom": 15, "magnetic_order": "none"}, "run_times": {"this_property": ["Our DFT code, r²SCAN single point with Bader charges (9 atoms, 480 k-points): 18 s on 16 vCPUs (AMD EPYC)."]}}